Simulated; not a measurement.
{"formula": "Cu2AuAlSe4", "space_group": "I-42m", "property": "Mössbauer parameters", "of": {"nucleus": "197Au"}, "method": {"name": "r²SCAN", "program": "dft", "known_error": "Those of linear gold(I) were 11 to 38% too small, and those of square-planar gold(III) up to 1.9 mm/s off, most of all where the measured one is near zero."}, "notes": ["Spin–orbit coupling is left out, which can move the gradients at and beside Au. In our tests it moved some heavy elements' by next to nothing, and Bi's in Bi₂Se₃ by over half."], "structure": {"cell": {"a": 5.673, "c": 11.023}, "sites": [["Cu", "4d", 0, 0.5, 0.25], ["Au", "2a", 0, 0, 0], ["Al", "2b", 0, 0, 0.5], ["Se", "8i", 0.2377, 0.2377, 0.3677]], "relaxed_in": "r²SCAN", "starting_structure": "a calculated one from the Alexandria database"}, "values": {"sites": {"Au": {"isomer_shift_mm_per_s": null, "quadrupole_splitting_mm_per_s": 0.39, "Vzz_1e21_V_per_m2": 3.66, "asymmetry": 0, "Vzz_axis": "along c"}}}, "ground_state": {"method": "r²SCAN", "program": "dft", "energy_above_hull_meV_per_atom": 79, "magnetic_order": "none"}, "notes_on_the_results": {"notes": ["The parameters are for atoms at rest. Velocities are for the γ ray of 77.3 keV. The splitting has the sign of eQVzz, for the ground level's tabulated quadrupole moment Q of +547 mb (Stone, IAEA, INDC(NDS)-0833, 2021).", "At Au the isomer shift comes out as −0.83 mm/s.", "By Löwdin's projections in the DFT code, Au's d orbitals hold 9.67 electrons, and dxy + dx²−y² − (dxz + dyz)/2 − dz² is −0.04, with z along the axis of Vzz. These counts move charge from anions to cations, so they compare only between sites with like neighbours, and to about 0.03 electron. A positive imbalance makes Vzz more positive, but uneven p orbitals, which aren't counted, often outweigh it.", "The isomer shift is against a source in Pt, from the density at the nucleus by a straight line that is fitted to the measured shifts of 12 sites. It misses those by nearly a fifth of their range, so the shift isn't given as a value."]}, "run_times": {"this_property": ["r²SCAN single point with electric field gradients (8 atoms, 2,304 k-points): 2.6 min on 4 vCPUs (Intel Xeon).", "r²SCAN single point with electric field gradients on a coarser k-mesh as a check (8 atoms, 1,024 k-points): 81 s on 4 vCPUs (Intel Xeon).", "r²SCAN single point (8 atoms, 600 k-points): 41 s on 4 vCPUs (AMD EPYC).", "Together these used 18 vCPU-minutes."]}}